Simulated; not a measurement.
{"material": "amorphous SiO₂/largely crystalline HfO₂ with an oxide layer of 50% Al and 50% Mg, at 3.6×10¹⁴ cations/cm²", "family": "thinner and thicker dipole layers between amorphous silica and largely crystalline hafnia", "design": {"dopant": "Mg", "codopant": "Al", "share": 50, "cations": 4}, "added_cations_1e14_per_cm2": {"Al": 1.81, "Mg": 1.81}, "method": "Learned potentials made this structure. NEP89 quenched the two films, and PET-MAD relaxed them, and then, with every mass set to 25 u, melted the middle of the stack at 5000 K, held it at 3200 K for 4.5 ps, cooled it to 1400 K in 9 ps and then to 100 K, and relaxed it. r²SCAN at 500 eV (PAW, Γ point, dipole correction) then relaxed it for up to 12 steps, towards 0.12 eV/Å. Atoms tagged 0 stayed where the potentials put them, and those tagged 2 moved as one body. The undoped stacks' and crystalline oxides' values were calculated beforehand in the DFT code, with the same PAW files. A threshold shift is the vacuum step of a blank, which is the same stack with a layer of HfO₂, less this stack's. The blank's layer has as many cations as this one. What HSE06 adds to the blank is taken from a blank with eight. No cell was tested for whether bonds still join the silica to the hafnia.", "check_against_measurements": "At this dose the method failed its check. With La, Al and Y, mean shifts from the blank were 0.165 V off, where predicting no shift gives 0.166, though the three came out in the measured order. From the stack with no layer, which wasn't the check's zero, they were 0.05 V off. The measured values were interpolated or scaled from other doses, and the other elements and quantities are unchecked at this one. Measured with Al alone, in other stacks: +40 mV for each 10¹⁴/cm² (Suarez-Segovia et al., IEEE Electron Device Letters), and +0.12 V for 0.56 nm of its oxide (Zheng et al., IEEE Transactions on Electron Devices, 2022). Measured with Mg alone, in other stacks: −0.2 V (Ritzenthaler et al., ICICDT 2015) and −0.5 V (Sato et al., VLSI Symposium 2008), both at unknown doses.", "limits": "There is no silicon channel, gate metal or fixed charge, and the layer was put at the interface by hand. The potentials have no explicit long-range electrostatics. PET-MAD's energies favour large dipoles more than r²SCAN's do, so it probably exaggerates differences between layers. The slab's free faces can set its gap. The melt's height is fixed by an assumed volume for each oxide, which the added thickness mostly repeats.", "note": "This is one small glass. Its step scatters from glass to glass by 0.6 to 1.2 V, depending on the layer, so only the mean of many is a prediction. A state's shares are as the DFT code divides it among the atoms, and another division would give other shares.", "zero_of_the_shifts": "The blank only adds HfO₂ to HfO₂, which should shift nothing, yet its vacuum step lies 0.21 ± 0.05 V from that of the stack with no layer, for an unknown cause. So the zero of these shifts is unsure by about that much, and those from the blank were mostly more negative than the measured ones. This layer's mean shift is negative from the blank and positive from the stack with no layer, so the calculation doesn't show which way it moves a threshold.", "threshold_shift_of_all_cells_V": {"mean": -0.054, "standard_error": 0.075, "cells": 126, "mean_from_the_stack_with_no_layer": 0.156}, "r2SCAN": {"vacuum_step_hafnia_less_silica_eV": -0.793, "slab_gap_eV": 4.453, "highest_filled_state_shares": {"Si": 0.0, "O": 0.95, "Hf": 0.05, "Al": 0.0, "Mg": 0.0}, "lowest_empty_state_shares": {"Si": 0.01, "O": 0.45, "Hf": 0.52, "Al": 0.01, "Mg": 0.01}, "threshold_shift_V": -1.371, "largest_force_left_eV_per_angstrom": 0.085, "dopants": {"Al": {"effective_coordination_number": 3.84, "oxygen_bond_angstrom": 1.742, "share_of_its_oxygens_on_Si": 0.38, "share_of_its_oxygens_on_Hf": 0.62}, "Mg": {"effective_coordination_number": 4.78, "oxygen_bond_angstrom": 2.045, "share_of_its_oxygens_on_Si": 0.62, "share_of_its_oxygens_on_Hf": 0.5}}, "Si_O_Si_bridges": 44, "oxygens_on_one_Si": 8, "O_O_bonds": 0}, "structure_from_the_learned_potentials": {"cell_angstrom": [10.5, 10.5, 27.0], "elements": "Si Si O O Si O Si O O O O O Si O O O Si O O O O Si O O Si O O O O O Si O O O O O O Si O O Si O O O Si O O O O O O Si O Si O O O Si O Si Si O Si Si Si Si Si O Si O Si O O O O Hf O Hf O O Hf O O Hf Hf Hf O Hf Hf O Hf O O O O O O O O Hf Hf O O O Hf Hf O Hf O O O O O Hf O O Hf Hf O O O Hf O O O O O Hf O O O Hf Hf O O O O Hf Hf Hf O O O O O O Al O Mg O Mg O Al", "tags": "111011001010100101001111001110011000111011100111001000000111101000000110222122221111121121111222212122212212221121122211112111211122212211212121111111111", "positions_angstrom": [[9.33, 6.846, 11.43], [0.825, 4.728, 12.467], [9.448, 7.532, 9.934], [8.092, 8.083, 7.542], [0.07, 2.235, 8.674], [7.501, 8.434, 16.086], [3.524, 4.917, 7.567], [3.116, 3.634, 6.623], [3.066, 8.278, 10.12], [4.098, 6.416, 5.076], [3.693, 3.004, 11.089], [0.769, 2.7, 5.646], [3.569, 7.386, 11.427], [2.774, 8.664, 6.045], [2.64, 6.227, 7.208], [7.669, 1.305, 9.493], [5.498, 5.743, 5.708], [1.476, 4.361, 11.023], [1.29, 6.825, 5.12], [4.812, 10.078, 5.64], [5.443, 9.039, 9.408], [3.05, 4.404, 10.616], [0.264, 6.374, 12.17], [3.714, 0.344, 10.525], [6.309, 0.128, 5.834], [5.06, 5.32, 7.214], [5.05, 7.906, 11.754], [6.587, 6.727, 10.164], [3.25, 4.477, 9.045], [6.863, 2.955, 7.277], [2.055, 2.389, 6.603], [5.222, 1.96, 9.147], [1.962, 4.834, 13.583], [10.346, 6.828, 7.461], [1.585, 2.335, 8.161], [8.13, 5.674, 8.555], [8.5, 9.915, 13.595], [9.137, 1.084, 10.078], [9.856, 2.633, 10.132], [6.619, 6.899, 5.652], [9.933, 10.338, 12.925], [10.156, 0.64, 8.873], [7.215, 9.165, 11.302], [3.594, 10.123, 8.075], [2.75, 7.057, 5.815], [8.665, 5.416, 11.092], [6.904, 3.904, 10.363], [5.59, 1.499, 11.876], [6.418, 1.572, 5.074], [9.166, 7.465, 5.22], [9.403, 0.583, 11.561], [3.431, 10.082, 6.468], [10.021, 4.987, 5.709], [7.791, 7.989, 5.934], [2.642, 0.963, 6.104], [6.151, 4.342, 5.1], [6.517, 0.387, 7.419], [6.123, 8.203, 10.596], [2.732, 7.643, 12.728], [3.902, 9.568, 9.54], [4.593, 1.72, 10.631], [9.66, 3.036, 7.63], [7.396, 5.334, 9.966], [9.029, 7.041, 8.381], [10.364, 6.546, 5.85], [6.956, 3.012, 5.644], [6.589, 1.735, 8.304], [8.534, 3.008, 5.247], [9.867, 3.431, 6.055], [0.112, 0.765, 14.067], [7.515, 8.831, 12.874], [7.341, 9.453, 5.381], [6.019, 7.395, 21.919], [8.411, 9.144, 19.912], [3.211, 0.394, 21.867], [4.716, 2.328, 17.19], [5.69, 2.145, 20.108], [9.828, 0.391, 20.397], [6.018, 0.395, 21.92], [3.162, 9.146, 19.91], [0.442, 7.168, 16.561], [6.769, 5.552, 16.531], [5.576, 1.406, 15.225], [3.402, 9.334, 17.633], [3.612, 4.731, 14.659], [7.162, 9.144, 21.497], [8.426, 1.074, 15.76], [8.202, 1.839, 17.669], [4.577, 7.395, 20.393], [9.608, 5.538, 16.299], [0.209, 0.435, 16.203], [5.123, 4.23, 13.577], [6.279, 9.006, 13.867], [5.69, 5.644, 20.107], [3.161, 2.146, 19.91], [0.769, 0.391, 21.923], [3.161, 5.648, 19.911], [7.109, 0.083, 17.65], [8.459, 3.896, 21.871], [8.216, 5.688, 17.81], [1.914, 5.642, 21.498], [6.018, 3.896, 21.921], [0.439, 9.143, 20.11], [4.118, 6.122, 16.011], [7.164, 5.644, 21.498], [1.914, 2.142, 21.498], [0.961, 7.314, 14.761], [7.163, 2.144, 21.498], [0.769, 3.893, 21.926], [3.21, 3.894, 21.866], [7.122, 7.418, 18.283], [1.489, 5.077, 17.056], [8.411, 2.146, 19.913], [5.859, 7.298, 16.694], [3.563, 3.164, 15.771], [3.211, 7.395, 21.869], [9.826, 7.392, 20.398], [4.578, 3.896, 20.393], [4.926, 9.181, 16.304], [9.373, 3.83, 18.21], [10.498, 2.568, 16.106], [3.192, 5.75, 17.82], [0.439, 5.643, 20.111], [7.83, 2.699, 13.3], [2.094, 7.624, 17.578], [9.637, 7.275, 18.265], [0.438, 2.143, 20.113], [6.699, 10.209, 15.491], [4.242, 4.016, 18.245], [4.318, 0.577, 18.201], [0.77, 7.392, 21.922], [1.915, 9.141, 21.497], [9.827, 3.892, 20.399], [0.284, 9.083, 12.474], [8.46, 7.395, 21.872], [8.46, 0.393, 21.87], [10.032, 9.039, 16.397], [8.446, 9.016, 17.809], [4.578, 0.396, 20.395], [5.951, 2.468, 13.528], [5.689, 9.145, 20.107], [9.731, 0.41, 18.157], [8.411, 5.647, 19.913], [4.477, 7.394, 18.263], [2.016, 10.412, 16.683], [8.44, 7.48, 12.635], [0.042, 4.12, 16.868], [10.135, 3.781, 12.894], [8.551, 3.514, 11.636], [6.588, 2.867, 17.388], [9.493, 2.478, 14.32], [3.669, 5.781, 11.177], [1.107, 7.734, 13.143]]}, "structure_after_r2SCAN": {"cell_angstrom": [10.5, 10.5, 27.0], "elements": "Si Si O O Si O Si O O O O O Si O O O Si O O O O Si O O Si O O O O O Si O O O O O O Si O O Si O O O Si O O O O O O Si O Si O O O Si O Si Si O Si Si Si Si Si O Si O Si O O O O Hf O Hf O O Hf O O Hf Hf Hf O Hf Hf O Hf O O O O O O O O Hf Hf O O O Hf Hf O Hf O O O O O Hf O O Hf Hf O O O Hf O O O O O Hf O O O Hf Hf O O O O Hf Hf Hf O O O O O O Al O Mg O Mg O Al", "tags": "111011001010100101001111001110011000111011100111001000000111101000000110222122221111121121111222212122212212221121122211112111211122212211212121111111111", "positions_angstrom": [[9.32, 6.931, 11.431], [0.817, 4.847, 12.485], [9.459, 7.572, 9.917], [8.092, 8.083, 7.542], [0.075, 2.254, 8.678], [7.615, 8.728, 16.062], [3.524, 4.917, 7.567], [3.116, 3.634, 6.623], [3.126, 8.296, 10.099], [4.098, 6.416, 5.076], [3.666, 3.036, 11.084], [0.769, 2.7, 5.646], [3.64, 7.41, 11.399], [2.774, 8.664, 6.045], [2.64, 6.227, 7.208], [7.672, 1.358, 9.499], [5.498, 5.743, 5.708], [1.507, 4.495, 11.056], [1.29, 6.825, 5.12], [4.812, 10.078, 5.64], [5.485, 9.163, 9.436], [3.072, 4.461, 10.621], [0.254, 6.49, 12.178], [3.697, 0.388, 10.531], [6.309, 0.128, 5.834], [5.06, 5.32, 7.214], [5.101, 7.98, 11.759], [6.641, 6.859, 10.127], [3.216, 4.488, 9.04], [6.863, 2.955, 7.277], [2.055, 2.389, 6.603], [5.225, 1.978, 9.152], [1.899, 4.964, 13.647], [10.346, 6.828, 7.461], [1.585, 2.335, 8.161], [8.13, 5.674, 8.555], [8.591, 10.018, 13.614], [9.136, 1.161, 10.1], [9.863, 2.706, 10.117], [6.619, 6.899, 5.652], [10.004, 10.484, 12.934], [10.154, 0.669, 8.917], [7.259, 9.291, 11.314], [3.594, 10.123, 8.075], [2.75, 7.057, 5.815], [8.642, 5.507, 11.111], [6.861, 4.005, 10.402], [5.575, 1.579, 11.897], [6.418, 1.572, 5.074], [9.166, 7.465, 5.22], [9.393, 0.733, 11.604], [3.431, 10.082, 6.468], [10.021, 4.987, 5.709], [7.791, 7.989, 5.934], [2.642, 0.963, 6.104], [6.151, 4.342, 5.1], [6.517, 0.387, 7.419], [6.173, 8.318, 10.61], [2.764, 7.632, 12.679], [3.922, 9.617, 9.548], [4.588, 1.759, 10.64], [9.66, 3.036, 7.63], [7.38, 5.418, 9.979], [9.029, 7.041, 8.381], [10.364, 6.546, 5.85], [6.956, 3.012, 5.644], [6.589, 1.735, 8.304], [8.534, 3.008, 5.247], [9.867, 3.431, 6.055], [0.168, 0.948, 14.049], [7.563, 8.972, 12.894], [7.341, 9.453, 5.381], [6.136, 7.7, 21.89], [8.528, 9.449, 19.882], [3.328, 0.699, 21.837], [4.842, 2.62, 17.189], [5.807, 2.45, 20.078], [9.945, 0.696, 20.368], [6.135, 0.7, 21.89], [3.278, 9.45, 19.88], [0.556, 7.465, 16.545], [6.912, 5.848, 16.479], [5.634, 1.67, 15.208], [3.526, 9.619, 17.621], [3.588, 4.978, 14.682], [7.279, 9.449, 21.467], [8.498, 1.326, 15.702], [8.357, 2.156, 17.611], [4.694, 7.699, 20.363], [9.733, 5.839, 16.271], [0.334, 0.692, 16.189], [5.034, 4.446, 13.536], [6.327, 9.188, 13.876], [5.807, 5.949, 20.078], [3.278, 2.45, 19.88], [0.886, 0.696, 21.893], [3.278, 5.952, 19.881], [7.232, 0.387, 17.614], [8.576, 4.2, 21.842], [8.336, 5.986, 17.78], [2.031, 5.946, 21.468], [6.135, 4.2, 21.891], [0.556, 9.448, 20.08], [4.23, 6.372, 15.981], [7.28, 5.948, 21.468], [2.031, 2.447, 21.468], [1.056, 7.588, 14.736], [7.28, 2.448, 21.468], [0.886, 4.197, 21.896], [3.326, 4.199, 21.836], [7.228, 7.71, 18.245], [1.632, 5.339, 16.972], [8.528, 2.45, 19.883], [5.972, 7.572, 16.653], [3.634, 3.415, 15.791], [3.328, 7.7, 21.839], [9.943, 7.697, 20.368], [4.694, 4.2, 20.364], [5.037, 9.461, 16.293], [9.504, 4.137, 18.176], [10.505, 2.828, 16.103], [3.308, 6.045, 17.798], [0.556, 5.947, 20.081], [7.765, 2.876, 13.304], [2.211, 7.902, 17.555], [9.752, 7.574, 18.236], [0.555, 2.448, 20.083], [6.782, 10.479, 15.467], [4.38, 4.318, 18.22], [4.44, 0.863, 18.177], [0.887, 7.697, 21.893], [2.032, 9.446, 21.467], [9.943, 4.197, 20.369], [0.368, 9.252, 12.43], [8.577, 7.7, 21.842], [8.577, 0.698, 21.84], [10.144, 9.325, 16.375], [8.543, 9.315, 17.783], [4.695, 0.701, 20.365], [5.882, 2.687, 13.487], [5.806, 9.45, 20.077], [9.852, 0.707, 18.121], [8.528, 5.951, 19.883], [4.595, 7.675, 18.23], [2.137, 10.685, 16.664], [8.46, 7.602, 12.633], [0.156, 4.41, 16.81], [10.112, 3.895, 12.866], [8.525, 3.608, 11.64], [6.725, 3.159, 17.348], [9.447, 2.635, 14.32], [3.781, 5.813, 11.13], [1.151, 7.869, 13.09]]}, "run_times": ["melt and quench of 2 cells with the learned potential PET-MAD, 64 runs (153 atoms): 1,910 to 5,342 s each on 4 vCPUs (AMD EPYC, Intel Xeon).", "r²SCAN relaxation, 128 runs (153 atoms): 105 to 599 s each on 16 vCPUs (AMD EPYC, Intel Xeon).", "HSE06 single point, 3 runs (153 atoms): 315 to 392 s each on 16 vCPUs (AMD EPYC)."]}